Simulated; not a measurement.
{"formula": "TlSb(CO3)2", "space_group": "C2/c", "property": "orbital make-up of the electronic states", "method": {"name": "r²SCAN+rVV10, with Löwdin's projections of the states", "program": "our DFT code", "known_error": "In our tests on 61 crystals, our DFT code and VASP agreed within 0.05 eV on a centre and 1 point on a share nine times in ten, but another choice of orbitals often changes a share by 10 to 60% of itself, and typically moves a centre by 0.1 eV, or by 0.3 for an early metal's d and 0.7 for a metal's p."}, "notes": ["Our DFT code projects the states on free atoms' orbitals, made orthogonal by Löwdin's method, and our own script averages over energy, so counts and shares are approximate.", "A shell's centre is the mean energy of the middle 80% of its filled states, over all its element's atoms, and its marks are the means around their 10% and 90% points. Its count includes its share of the bonds, so a formally empty shell has one too.", "What a shell has below the lowest energy that is counted, as in the 2s bands of N, O and F, is left out, so its count can be short.", "Energies are from the valence-band top, and states are counted down to −12 eV, or −17 for Tl 6s and Sb 5s. A shell may have gaps between its marks, so its centre is a mean and needn't be a level. Weight in a distant band can pull a mark far out, and the centre too.", "The shares of the highest filled and the lowest empty state are means over any states that are degenerate with them. Those within 0.3 eV can differ, since a flatter band nearby can outweigh that state.", "The rest of the states lies in shells that aren't named, such as most elements' outer s, or in no orbital, as between the atoms.", "These states are calculated without spin–orbit coupling, which would split Sb 5p and Tl 6p.", "The remaining notes are on the crystal's structure and ground state.", "The gap in r²SCAN+rVV10 is typically 20 to 30% too narrow, by our tests.", "With spin–orbit coupling a gap in r²SCAN+rVV10 is usually too narrow, so it needn't be nearer the real one than the gap without."], "caution": "The crystal's structure or ground state is in some doubt; see the notes after the results.", "structure": {"cell": {"a": 10.645, "b": 8.009, "c": 7.811, "beta": 120.03}, "sites": [["Tl", "4e", 0, 0.0446, 0.25], ["Sb", "4e", 0, 0.5747, 0.25], ["C", "8f", 0.2119, 0.3831, 0.2958], ["O", "8f", 0.0774, 0.3853, 0.1375], ["O", "8f", 0.1857, 0.1927, 0.6987], ["O", "8f", 0.2182, 0.4722, 0.4394]], "relaxed_in": "r²SCAN+rVV10", "starting_structure": "a calculated one from the Alexandria database"}, "values": {"filled_shells": {"Tl 6s": {"electrons_per_atom": 1.9, "centre_eV": -2.61, "lower_mark_eV": -5.0, "upper_mark_eV": -0.4}, "Tl 6p": {"electrons_per_atom": 0.5, "centre_eV": -3.51, "lower_mark_eV": -7.7, "upper_mark_eV": -1.1}, "Sb 5s": {"electrons_per_atom": 1.7, "centre_eV": -6.1, "lower_mark_eV": -9.7, "upper_mark_eV": -0.5}, "Sb 5p": {"electrons_per_atom": 1.4, "centre_eV": -3.8, "lower_mark_eV": -7.6, "upper_mark_eV": -0.7}, "C 2p": {"electrons_per_atom": 1.4, "centre_eV": -6.06, "lower_mark_eV": -7.2, "upper_mark_eV": -4.5}, "O 2p": {"electrons_per_atom": 4.7, "centre_eV": -3.42, "lower_mark_eV": -7.5, "upper_mark_eV": -0.7}}, "shares_within_0.3_eV_of_the_valence_band_top_percent": {"O 2p": 67, "Tl 6s": 13, "Sb 5s": 12, "Sb 5p": 6, "Tl 6p": 1, "the rest": 2}, "shares_within_0.3_eV_of_the_conduction_band_bottom_percent": {"Tl 6p": 73, "Sb 5p": 10, "O 2p": 5, "C 2p": 2, "Tl 6s": 1, "the rest": 9}, "shares_of_the_highest_filled_state_percent": {"O 2p": 64, "Sb 5s": 15, "Tl 6s": 10, "Sb 5p": 8, "Tl 6p": 1, "the rest": 2}, "shares_of_the_lowest_empty_state_percent": {"Tl 6p": 72, "Sb 5p": 10, "O 2p": 3, "C 2p": 2, "the rest": 11}}, "ground_state": {"method": "r²SCAN+rVV10", "program": "our DFT code", "energy_above_hull_meV_per_atom": 37, "magnetic_order": "none"}, "notes_on_the_results": {"notes": ["The remaining notes are on the crystal's structure and ground state.", "The crystal's relaxation moved far from the starting structure.", "The crystal's strongest bonds, judged by their lengths, formed chains before its relaxation, and now form a three-dimensional network."]}, "run_times": {"this_property": ["Our DFT code, r²SCAN+rVV10 single point with density of states (20 atoms, 4×4×4 k-mesh, 648-point k-mesh for the density of states): 61 s on 16 vCPUs (Intel Xeon)."]}}